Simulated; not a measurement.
{"formula": "Cs6OTe2", "space_group": "Fm-3m", "property": "relaxed structure and formation energy", "method": {"name": "r²SCAN+rVV10", "program": "dft"}, "notes": ["A learned potential took the relaxation's first steps, and DFT finished it. No distortion of lower symmetry was looked for, except any that an order of spins or orbitals brings, so the crystal may be unstable against one.", "The values with spin–orbit coupling rest on a further run, with no atom moved. All the others leave it out.", "The hull is built from a list of measured and predicted phases of these elements, in the same method. Most of those were relaxed by a learned potential and then loosely by DFT, which in a few left the potential's cell as it was.", "The formation energy is relative to bcc Cs, O₂ molecules and trigonal Te.", "The gap in r²SCAN+rVV10 is typically 20 to 30% too narrow, by our tests.", "With spin–orbit coupling a gap in r²SCAN+rVV10 is usually too narrow, so it needn't be nearer the real one than the gap without."], "values": {"formation_energy_eV_per_atom": -1.304, "energy_above_hull_meV_per_atom": 0, "cohesive_energy_eV_per_atom": 2.7, "band_gap_eV": 2.19, "gap_is_direct": true, "least_direct_gap_eV": 2.19, "density_g_per_cm3": 4.79, "volume_Å3_per_atom": 41.13, "magnetic_order": "none", "formation_energy_with_spin_orbit_eV_per_atom": -1.302, "band_gap_with_spin_orbit_eV": 1.98, "least_direct_gap_with_spin_orbit_eV": 1.98, "dimensions_of_bonding": 3, "is_polar": false, "nearest_neighbours_Å": {"Cs–O": 2.77, "Cs–Te": 4.03}, "neighbours": {"Cs": "1 O at 2.77 Å, 4 Cs at 3.92 Å and 4 Te at 4.03 Å", "O": "6 Cs at 2.77 Å [OCs₆ octahedron]", "Te": "12 Cs at 4.03 Å [TeCs₁₂ cuboctahedron]"}, "lowest_mixture_of_other_formulas": [{"formula": "Cs2Te", "space_group": "Pnma", "share_of_atoms": 0.667, "formation_energy_eV_per_atom": -1.257, "structure_is_from": "the Materials Project"}, {"formula": "Cs2O", "space_group": "R-3m", "share_of_atoms": 0.333, "formation_energy_eV_per_atom": -1.195, "structure_is_from": "the Materials Project"}], "energy_above_that_mixture_meV_per_atom": -68}, "structure": {"cell": {"a": 11.398}, "sites": [["Cs", "24e", 0.2432, 0, 0], ["O", "4a", 0, 0, 0], ["Te", "8c", 0.25, 0.25, 0.25]], "relaxed_in": "r²SCAN+rVV10", "before_relaxation": {"source": "a guess, made by putting other elements into another crystal's structure, and relaxing or resizing it with learned potentials", "space_group": "Fm-3m", "cell": {"a": 11.498}, "sites": [["Cs", "24e", 0.2422, 0, 0], ["O", "4a", 0, 0, 0], ["Te", "8c", 0.25, 0.25, 0.25]]}}, "notes_on_the_results": {"notes": ["Another structure of this formula, one from Alexandria in space group P-3m1, lies 20 meV per atom above the crystal.", "The relaxed crystal is itself among the listed phases, one built by analogy with a form of Cs₆OSe₂.", "No moments survive from a start with parallel spins.", "The band gap is direct, at Γ."], "on_the_method": {"known_error": "On compounds with a large volume per atom in our tests, it missed measured formation enthalpies by 0.06 eV per atom and volumes by 1.7% on average. Its competing phases and elements may have used any of our builds. Put on one zero, their energies agreed within 0.13 meV per atom in nine of ten, but about one magnetic run in fifty ended in another state."}}, "run_times": {"relaxation_and_ground_state": ["The learned potential PET-MAD, first guess at the structure, which DFT may not use (9 atoms): 15 s on 4 vCPUs (AMD EPYC).", "r²SCAN+rVV10 single point, 2 runs (9 atoms): 7 s (16 k-points) and 15 s (3×3×3 k-mesh, spin-polarised) on 4 vCPUs (Intel Xeon).", "r²SCAN+rVV10 relaxation (9 atoms, 3×3×3 k-mesh, 5 steps): 18 s on 4 vCPUs (Intel Xeon).", "r²SCAN+rVV10 relaxation (9 atoms, 5×5×5 k-mesh, 2 steps): 7 s on 16 vCPUs (AMD EPYC).", "r²SCAN+rVV10 single point with band energies, 2 runs (9 atoms, 3×3×3 k-mesh): 10 s (bands at 2 k-points) and 12 s (bands at 22 k-points) on 4 vCPUs (Intel Xeon).", "r²SCAN+rVV10+SOC single point with band energies, 2 runs (9 atoms, 16 k-points): 6 s (with a search for the band edges over many further k-points) and 10 s (bands at 6 k-points) on 16 vCPUs.", "Together these used 11 vCPU-minutes."]}}